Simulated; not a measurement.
{"formula": "Ir3Ge7", "space_group": "Im-3m", "property": "lattice thermal conductivity", "of": {"temperature_K": 300}, "method": {"name": "the phonons' Boltzmann equation with three-phonon, four-phonon and isotope scattering but none by electrons, and wave-like tunnelling between branches, on forces from r²SCAN", "program": "The DFT code, phono3py 4.13 and FourPhonon 1.3, with our own scripts for the force constants", "known_error": "In our test of r²SCAN near 300 K on 44 crystals that are bonded in three dimensions, it lay typically 13% above single crystals' measured values and 50% above polycrystals', and one in ten was off by a factor of 2. None of those was a metal or a magnet, or held hydrogen."}, "notes": ["The conductivity is a mean over directions, for the perfect lattice as it is at 0 K, whether or not that survives to this temperature.", "The force constants were fitted to the forces in 34 randomly displaced supercells, without the long-range forces of Born charges, which need a gap.", "In r²SCAN the crystal has no gap, or one of under 0.1 eV. Heat that electrons carry, which is most of a good metal's, is left out, and so is their scattering of phonons. In our test, InAs, InSb and black phosphorus, whose calculated gaps are under 0.1 eV, came within 13% of their measured conductivities. Cu, TiC and θ-TaN came within 15% of the lattice's part in published calculations that have that scattering, but W was 4 times as high. Al was about 2 to 3.5 times as high as published even without it.", "The strongest bonds set the cubic forces' share, which says little of a loosely held atom.", "The carriers' medians are weighted by the heat that each mode carries, and that of the free path needn't be the product of the other two. These medians follow whichever modes still carry the heat, so more scattering can raise them.", "Branches are counted from the lowest at each wavevector.", "The phonons' mesh has 343 wavevectors, and a listed mode's share of the heat is that of all its equivalent wavevectors together. The modes nearest Γ also stand for the longer waves that the mesh misses, so their shares, and those of the lowest frequencies, depend on the mesh.", "Tunnelling between branches is in the conductivity, and is left out of the shares of the heat and of the medians. Tunnelling isn't calculated again for any figure in grains, with one isotope or without four-phonon scattering.", "The grains' walls are taken to scatter every phonon.", "The heat capacity and the diffusivity too are the vibrations' alone.", "The supercells' electrons are smeared by 0.2 eV, which weakens any anomaly that comes from the Fermi surface.", "Wavevectors q are in the reciprocal axes of the conventional cell.", "The values leave out spin–orbit coupling."], "values": {"conductivity_W_per_m_K": 7.1, "isotopically_pure_conductivity_W_per_m_K": 7.3, "conductivity_in_100_nm_grains_W_per_m_K": 4.2, "lattice_thermal_diffusivity_mm2_per_s": 3.0, "isochoric_heat_capacity_MJ_per_m3_K": 2.37, "heat_carriers": {"median_free_path_nm": 61, "median_speed_km_per_s": 2.8, "median_lifetime_ps": 16, "percent_of_heat_capacity_that_carries_half_the_heat": 0.77}, "frequency_below_which_heat_is_carried_cm-1": {"50%": 54, "90%": 119}, "percent_of_heat_by_frequency_cm-1": {"0 to 40": 40, "40 to 60": 14, "60 to 80": 16, "80 to 100": 12, "100 to 120": 7, "120 to 140": 3, "140 to 160": 2, "160 to 180": 2, "over 180": 3}, "percent_of_heat_by_branch": {"1": 22, "2": 27, "3": 26, "4": 4, "5": 1, "6": 2, "7 to 60": 18}, "modes_that_carry_the_most_heat": [{"branch": 3, "at": "q = (1/7, 1/7, 0)", "equivalent_wavevectors": 12, "frequency_cm-1": 39, "speed_km_per_s": 4.9, "lifetime_ps": 42, "percent_of_heat": 11.6}, {"branch": 2, "at": "q = (1/7, 1/7, 0)", "equivalent_wavevectors": 12, "frequency_cm-1": 23, "speed_km_per_s": 2.9, "lifetime_ps": 120, "percent_of_heat": 11.5}, {"branch": 1, "at": "q = (1/7, 1/7, 0)", "equivalent_wavevectors": 12, "frequency_cm-1": 22, "speed_km_per_s": 2.8, "lifetime_ps": 69, "percent_of_heat": 6.3}, {"branch": 3, "at": "q = (2/7, 1/7, 1/7)", "equivalent_wavevectors": 24, "frequency_cm-1": 66, "speed_km_per_s": 4.5, "lifetime_ps": 16, "percent_of_heat": 5.7}, {"branch": 3, "at": "q = (3/7, 1/7, 0)", "equivalent_wavevectors": 24, "frequency_cm-1": 82, "speed_km_per_s": 3.9, "lifetime_ps": 15, "percent_of_heat": 3.4}, {"branch": 2, "at": "q = (2/7, 1/7, 1/7)", "equivalent_wavevectors": 24, "frequency_cm-1": 39, "speed_km_per_s": 2.7, "lifetime_ps": 27, "percent_of_heat": 3.4}, {"branch": 1, "at": "q = (2/7, 1/7, 1/7)", "equivalent_wavevectors": 24, "frequency_cm-1": 38, "speed_km_per_s": 2.7, "lifetime_ps": 25, "percent_of_heat": 3.1}, {"branch": 1, "at": "q = (3/7, 2/7, 1/7)", "equivalent_wavevectors": 48, "frequency_cm-1": 56, "speed_km_per_s": 2.3, "lifetime_ps": 16, "percent_of_heat": 2.4}], "heat_capacity_weighted_anharmonic_linewidth_percent_of_frequency": 0.99, "cubic_forces_at_classical_thermal_displacements_percent_of_harmonic": 16, "four_phonon_percent_of_heat_carrying_phonons_scattering": 3, "tunnelling_percent_of_conductivity": 5}, "structure": {"cell": {"a": 8.704}, "sites": [["Ir", "12e", 0.3398, 0, 0], ["Ge", "12d", 0.25, 0, 0.5], ["Ge", "16f", 0.1673, 0.1673, 0.1673]], "relaxed_in": "r²SCAN", "starting_structure": "a calculated one from the Materials Project"}, "ground_state": {"method": "r²SCAN", "program": "dft", "energy_above_hull_meV_per_atom": 10, "magnetic_order": "none"}, "notes_on_the_results": {"notes": ["The conductivity would be 4% higher without four-phonon scattering, and unchanged in the relaxation-time approximation.", "Our own correction for the longest sound waves, which phono3py's mesh samples poorly, gives 15% of the conductivity.", "A separate calculation of its harmonic spectrum, by frozen waves, found no imaginary mode at its own wavevectors.", "The remaining notes are on the crystal's structure and ground state.", "Spin–orbit coupling takes the ground state's density of states at the Fermi level from 0.07 to 0.13 per eV per atom."]}, "run_times": {"this_property": ["Drawing of randomly displaced supercells: 2 s on 4 vCPUs (AMD EPYC).", "r²SCAN single point, 38 runs: from 48 s (60 atoms, 18 k-points) to 18 min (100 atoms, 36 k-points) on 16 vCPUs, summing to 2.3 h.", "phono3py and FourPhonon, phonon Boltzmann transport with three-phonon scattering and randomly sampled four-phonon processes, after a fit of force constants to given forces (20 atoms, 343 three-phonon q-points): 63 s on 16 vCPUs (Intel Xeon).", "Together these used 37 vCPU-hours."]}}